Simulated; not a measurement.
{"formula": "TaTeO5", "space_group": "P1", "property": "surface energy and band edges", "of": {"face": "(1 0 1)", "terminations": ["O, with O at 1.19 Å beneath it as cut", "O, with Te at 0.30 Å, O at 0.39 Å and O at 0.97 Å beneath it as cut"]}, "method": {"name": "r²SCAN on a slab", "program": "dft"}, "notes": ["The cut isn't flat, but goes round some atoms.", "The cut breaks 4.9 Ta–O (2.14 to 2.45 Å) and 4.9 Te–O (1.96 to 2.23 Å) bonds per nm², for the two new faces together.", "The slab's two sides differ, so its energy and stress are their means, and any pair of numbers is in the order of the terminations.", "The slab is bare and stoichiometric. A learned potential (PET-OMat) chose its cut.", "The values leave out spin–orbit coupling.", "The remaining notes are on the crystal's structure and ground state.", "The gap in r²SCAN is typically 20 to 30% too narrow, by our tests."], "caution": "Some of these results are doubtful; see the notes after them.", "structure": {"cell": {"a": 4.83, "b": 5.51, "c": 7.335, "alpha": 69.7, "beta": 73.77, "gamma": 76.38}, "sites": [["Ta", "1a", 0, 0, 0], ["Ta", "1a", 0.0314, 1.002, 0.5026], ["Te", "1a", 0.4866, 0.5218, 0.7205], ["Te", "1a", 0.5301, 0.506, 0.2197], ["O", "1a", 0.1669, 0.6626, 0.1496], ["O", "1a", 0.1944, 0.8272, 0.7694], ["O", "1a", 0.206, 0.2958, 0.8259], ["O", "1a", 0.3372, 0.2081, 0.3904], ["O", "1a", 0.3469, 0.6736, 0.4727], ["O", "1a", 0.6279, 0.3913, 0.9635], ["O", "1a", 0.6537, 0.8955, 0.0303], ["O", "1a", 0.7609, 0.7517, 0.6135], ["O", "1a", 0.7664, 0.2618, 0.6134], ["O", "1a", 0.9585, 0.0853, 0.2426]], "relaxed_in": "r²SCAN", "starting_structure": "a calculated one from the Alexandria database", "slab": {"atoms": 70, "thickness_A": 21.2, "surface_cell": {"a": 5.51, "b": 7.57, "gamma": 79.3}}}, "values": {"mean_surface_energy_J_per_m2": null, "ionisation_energy_eV": null, "electron_affinity_eV": null}, "ground_state": {"method": "r²SCAN", "program": "dft", "energy_above_hull_meV_per_atom": 64, "magnetic_order": "none"}, "notes_on_the_results": {"notes": ["As cut, the slab has an electric field inside, from a polar cut or from charge that passes between its sides, and it wasn't relaxed. Another termination of this face needn't have one. Such a field tilts a slab's levels, and makes its energy depend on its thickness. So its figures are unreliable, and none is given as a value."], "on_the_method": {"known_error": "None applies, since it gives no value."}}, "run_times": {"this_property": ["The learned potential PET-OMat, first guess at the structure, which DFT may not use (14 atoms): 18 s on 4 vCPUs (AMD EPYC).", "The learned potential PET-OMat, screening and relaxations of candidate slabs, 6 runs (at most 128 atoms): from 2.5 min (1 face) to 11 min (14 faces) on 16 vCPUs, summing to 30 min.", "r²SCAN single point, 29 runs: from 9 s (14 atoms, 220 k-points) to 7.8 min (70 atoms, 96 k-points, cell with vacuum) on 16 vCPUs, summing to 74 min.", "r²SCAN single point, 5 runs (14 atoms): from 20 s (81 k-points) to 28 s (80 k-points) on 4 vCPUs (Intel Xeon), summing to 2.0 min.", "r²SCAN relaxation in a fixed cell, 5 runs (cell with vacuum): from 31 s (56 atoms, 6 k-points, 9 steps) to 11 min (84 atoms, 25 k-points, 13 steps) on 16 vCPUs, summing to 21 min.", "r²SCAN single point with band energies, 2 runs (84 atoms, bands at 20 k-points, cell with vacuum): 1.8 min (20 k-points) and 7.9 min (56 k-points) on 16 vCPUs.", "r²SCAN single point with band energies (14 atoms, 60 k-points, bands at 1 k-point): 23 s on 4 vCPUs (Intel Xeon).", "HSE06 single point with band energies (14 atoms, 60 k-points, bands at 5 k-points): 47 s on 16 vCPUs (Intel Xeon).", "HSE06 single point (56 atoms, 6 k-points, cell with vacuum): 66 s on 16 vCPUs (AMD EPYC).", "Together these used 37 vCPU-hours.", "These runs were for 7 cuts of its faces together."]}}